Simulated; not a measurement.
{"formula": "CaPbSn2Cl8", "space_group": "P-1", "property": "refractive index and optical absorption", "method": {"name": "r²SCAN+rVV10 by independent particles, moved to HSE06's gap, without excitons, local fields, phonons or spin–orbit coupling", "program": "dft", "known_error": "In our tests on 54 crystals with direct gaps over 1.2 eV, it missed the refractive index measured below the gap by 3% on average, while Abbe numbers were about a quarter too high, and absorption near the edge was often only half the measured."}, "notes": ["If p, d or f levels of Pb form a band edge, spin–orbit coupling mixes them, which can shrink the spread between polarisations.", "The onsets share the error of HSE06's gap. In our tests on ten halides of Tl or Pb, HSE06 without spin–orbit coupling missed the measured gap by 0.3 eV on average, either way.", "In our tests on five halides of Tl or Pb, HSE06's gap with the coupling was 0.4 to 1.0 eV narrower than the measured one.", "Coordinates of k are in the reciprocal axes of the conventional cell.", "The remaining notes are on the crystal's structure and ground state.", "Without spin–orbit coupling, the gap in r²SCAN+rVV10 of a halide of Tl or Pb is typically about 10% too narrow.", "With spin–orbit coupling a gap in r²SCAN+rVV10 is usually too narrow, so it needn't be nearer the real one than the gap without."], "caution": "Some of these results are doubtful; see the notes after them.", "values": {"refractive_index_at_long_wavelengths": 2.0, "electronic_permittivity": 3.98, "refractive_index_at_589_nm": 2.07, "refractive_index_at_589_nm_by_polarisation": {"at 13° from a": 2.03, "at 28° from b": 2.07, "at 28° from c": 2.11}, "birefringence_at_long_wavelengths": 0.067, "birefringence_at_589_nm": 0.074, "abbe_number": 18, "onset_of_direct_absorption_at_1_per_μm_eV": 4.18, "onset_above_band_gap_eV": 0.12, "onset_of_direct_absorption_at_10_per_μm_eV": 4.26, "direct_absorption_at_589_nm_per_μm": 0, "efficiency_of_an_ideal_solar_cell_0.5_μm_thick_by_direct_absorption_percent": 0.0}, "structure": {"cell": {"a": 5.962, "b": 6.676, "c": 8.828, "alpha": 89.32, "beta": 90.2, "gamma": 89.88}, "sites": [["Ca", "1a", 0, 0, 0], ["Pb", "1b", 0, 0, 0.5], ["Sn", "2i", 0.5282, 0.4966, 0.7549], ["Cl", "2i", 0.2076, 0.8092, 0.7636], ["Cl", "2i", 0.2721, 0.8878, 0.2402], ["Cl", "2i", 0.2559, 0.3353, 0.9548], ["Cl", "2i", 0.2605, 0.3534, 0.5464]], "relaxed_in": "r²SCAN+rVV10", "starting_structure": "a calculated one from the Alexandria database"}, "ground_state": {"method": "r²SCAN+rVV10", "program": "dft", "energy_above_hull_meV_per_atom": 51, "magnetic_order": "none"}, "notes_on_the_results": {"notes": ["Every transition is moved up by 0.55 eV, which makes the least direct gap 4.18 eV, as in HSE06. The band gap in HSE06 is 4.06 eV, and without phonons nothing is absorbed between the two.", "The transition across r²SCAN+rVV10's least direct gap, at the zone-boundary point k = (0, 0.5, 0.5), is allowed: its Kane energy 2|p|²/m is 1.42 eV, as a mean over polarisations. Another strong transition lies only 0.13 eV higher, and isn't counted.", "Some polarisation reaches 1 per μm at 4.18 eV, and at 4.31 eV all of them do, a spread of 0.13 eV. The first polarisation lies at 41° from a and the last at 38° from c, 84° apart.", "Up to 11 eV, the mean ε₂, smoothed by 0.1 eV, has peaks of 3.2 at 4.8 eV and 6.3 at 6.7 eV.", "Spin–orbit coupling, which is left out, narrows the least direct gap by 0.60 eV, and may move the onsets by as much."]}, "run_times": {"this_property": ["HSE06 single point with band energies (12 atoms, 18 k-points, bands at 10 k-points): 21 s on 16 vCPUs (Intel Xeon).", "r²SCAN+rVV10 single point with independent-particle optics (12 atoms, 60 k-points, 122 bands, k·p interpolation between the k-points): 58 s on 16 vCPUs (Intel Xeon).", "r²SCAN+rVV10 single point with independent-particle optics (12 atoms, 60 k-points, 1 k-point for the optics, 36 empty bands): 19 s on 16 vCPUs (Intel Xeon).", "Together these used 26 vCPU-minutes."]}}